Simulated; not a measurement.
{"formula": "K3Na3SnI8", "space_group": "R-3m", "property": "Mössbauer parameters", "of": {"nucleus": "119Sn"}, "method": {"name": "r²SCAN+rVV10", "program": "dft", "known_error": "In our tests its isomer shifts missed 27 measured ones by 0.12 mm/s on average, and its splittings were typically a quarter off, and too large for tin(II)."}, "notes": ["The parameters are for atoms at rest. Velocities are for the γ ray of 23.87 keV. The splitting has the sign of eQVzz, for the excited level's tabulated quadrupole moment Q of −132 mb (Stone, IAEA, INDC(NDS)-0833, 2021).", "The isomer shift is against CaSnO₃ or SnO₂, from the density at the nucleus by a straight line that is fitted to the measured shifts of 27 sites. How well it ranks similar crystals hasn't been tested.", "Spin–orbit coupling is left out, which can move the gradients at and beside Sn and I. In our tests it moved some heavy elements' by next to nothing, and Bi's in Bi₂Se₃ by over half.", "The remaining notes are on the crystal's structure and ground state.", "The gap of a halide in r²SCAN+rVV10 is typically 25 to 35% too narrow, by our tests.", "With spin–orbit coupling a gap in r²SCAN+rVV10 is usually too narrow, so it needn't be nearer the real one than the gap without."], "structure": {"cell": {"a": 9.269, "c": 23.888}, "sites": [["K", "9d", 0.5, 0, 0.5], ["Na", "9e", 0.5, 0, 0], ["Sn", "3a", 0, 0, 0], ["I", "6c", 0, 0, 0.2584], ["I", "18h", 0.1662, 0.8338, 0.0745]], "relaxed_in": "r²SCAN+rVV10", "starting_structure": "a calculated one from the Alexandria database"}, "values": {"sites": {"Sn": {"isomer_shift_mm_per_s": 4.07, "quadrupole_splitting_mm_per_s": -0.04, "Vzz_1e21_V_per_m2": 0.46, "asymmetry": 0, "Vzz_axis": "along c"}}}, "ground_state": {"method": "r²SCAN+rVV10", "program": "dft", "energy_above_hull_meV_per_atom": 11, "magnetic_order": "none"}, "notes_on_the_results": {"notes": ["By Löwdin's projections, Sn's valence shell holds 1.97 s and 1.67 p electrons, of which the p orbital along the axis of Vzz holds 0.56 electrons, and the two across it 0.56 each on average. These counts move charge from anions to cations, so they compare only between sites with like neighbours, and to about 0.03 electron. In our tests an imbalance of under 0.2 electron followed the gradient poorly. In a few test crystals an s electron was worth about +3.6 mm/s of shift, and a p electron −0.4."]}, "run_times": {"this_property": ["r²SCAN+rVV10 single point with electric field gradients (15 atoms, 4×4×4 k-mesh): 40 s on 4 vCPUs (Intel Xeon).", "r²SCAN+rVV10 single point (15 atoms, 4×4×4 k-mesh): 76 s on 4 vCPUs (Intel Xeon).", "Together these used 7.7 vCPU-minutes."]}}